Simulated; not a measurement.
{"formula": "YMgAl3", "space_group": "Cmcm", "property": "optical response and colour of a metal", "method": {"name": "r²SCAN", "program": "dft", "known_error": "In our tests on 21 metals, its reflectance near 633 nm missed the measured one by 4 percentage points in the median, but by 19 to 28 in copper, TiN and AuAl₂, and in an earlier test by 38 in VN."}, "notes": ["The spectrum is that of independent particles, without local fields or spin–orbit coupling. The free electrons' damping isn't calculated, but taken as 0.1 eV. The transitions between bands are smeared by 0.1 eV, and their lifetimes, which would smooth peaks and dips, are left out.", "A reflectance is a flat surface's at normal incidence, and the colour is that of its mirror reflection in daylight. They and ε are means over polarisations. The film is free-standing and has that mean ε, and the sunlight is AM1.5G. The sphere is far smaller than the wavelength, and a value for a range is a mean over photon energy. The dip is the lowest clear local minimum from 390 to 750 nm, and its place is only rough.", "The lowest plasmon is taken as the first energy at which ε₁ rises through zero with an ε₂ under 2, or under 5 if that zero is sharp. The strongest peak of energy loss can lie far higher. Over 8 eV ε₁ often grazes zero, so the plasmon can be many eV wide, and another zero could have counted. Its energy hasn't been tested against measurement."], "structure": {"cell": {"a": 3.472, "b": 26.588, "c": 4.471}, "sites": [["Y", "4c", 0, 0.0744, 0.25], ["Mg", "4c", 0, 0.7851, 0.25], ["Al", "4c", 0, 0.3756, 0.25], ["Al", "4c", 0, 0.4752, 0.25], ["Al", "4c", 0, 0.6776, 0.25]], "relaxed_in": "r²SCAN", "starting_structure": "a calculated one from the Alexandria database"}, "values": {"unscreened_plasma_energy_of_free_electrons_eV": 4.08, "least_unscreened_plasma_energy_over_polarisations_eV": 2.0, "polarisation_of_plasmon_and_onset": "along a", "lowest_plasmon_eV": 14.21, "interband_onset_eV": null, "reflectance_percent": {"450 nm": 66, "550 nm": 63, "633 nm": 58, "650 nm": 58}, "permittivity_at_633_nm": {"ε1": 1.5, "ε2": 27}, "dip_in_reflectance": {"wavelength_nm": 630, "reflectance_percent": 58}, "interband_ε2": {"0.5 eV": 70, "0.75 eV": 60, "1 eV": 38, "1.25 eV": 33, "1.5 eV": 33, "2 eV": 28, "3 eV": 21, "5 eV": 4.7}, "colour_CIELAB": {"L*": 83, "a*": -2, "b*": -3, "C*": 4}, "sunlight_absorbed_by_an_opaque_piece_percent": 36, "daylight_through_a_10_nm_film_percent": 14, "width_of_hyperbolic_range_eV": 0.0, "absorption_of_a_small_sphere_in_water_um2_per_um3": {"400 to 700 nm": 9.6, "700 to 1350 nm": 4.2}, "mean_interband_ε2_from_800_to_2500_nm": 45}, "ground_state": {"method": "r²SCAN", "program": "dft", "energy_above_hull_meV_per_atom": 82, "magnetic_order": "none"}, "notes_on_the_results": {"notes": ["The free electrons' plasma energy is 4.08 eV (5.8 along a, 2.0 along b and 3.5 along c). The plasmon is given for light polarised along a, where the crystal conducts best. With the transitions between bands, the lowest plasmon lies at 14.21 eV, where that polarisation's ε₁ rises through zero and ε₂, with the free electrons' part, is 0.10.", "For light polarised along a, the ε₂ of the transitions between bands is already over 1 at 0.3 eV, the lowest energy that is looked at, so no onset is given. A clear window, in which it stays under 1 just above the plasmon, is looked for only where the plasmon lies under 5 eV.", "At 633 nm, by axis, ε is −6.3 + 30i along a, 6.7 + 25i along b and 4.1 + 27i along c. Depending on the polarisation, it reflects 64% along a, 54% along b and 56% along c, a contrast of 10 points.", "The absorption of a small sphere of it in water has no strong, clear peak between 0.5 and 5 eV, but rises to 90 μm² per μm³ by 5 eV. The sphere's plasmon needs ε₁ near −3.5 and a small ε₂.", "From 1.08 eV to 2.59 eV, ε₁ is negative for one polarisation and positive for another, and that is the widest of several such stretches. But to count as hyperbolic it has to be larger in size than ε₂ in both, and no such range is 0.05 eV wide. Within that stretch it comes nearest at 2.11 eV, where ε is −9.0 + 31i along a, 7.8 + 27i along b and 4.4 + 31i along c."]}, "run_times": {"this_property": ["r²SCAN single point with independent-particle optics (10 atoms, 450 k-points, 102 bands, k·p interpolation between the k-points): 1.7 min on 4 vCPUs (Intel Xeon)."]}}